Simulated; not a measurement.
{"formula": "Sr2AmRuO6", "space_group": "P2_1/c", "property": "orbital make-up of the electronic states", "method": {"name": "r²SCAN, with Löwdin's projections of the states", "program": "our DFT code", "known_error": "In our tests on 61 crystals, our DFT code and VASP agreed within 0.05 eV on a centre and 1 point on a share nine times in ten, but another choice of orbitals often changes a share by 10 to 60% of itself, and typically moves a centre by 0.1 eV, or by 0.3 for an early metal's d and 0.7 for a metal's p."}, "notes": ["Our DFT code projects the states on free atoms' orbitals, made orthogonal by Löwdin's method, and our own script averages over energy, so counts and shares are approximate.", "A shell's centre is the mean energy of the middle 80% of its filled states, over all its element's atoms, and its marks are the means around their 10% and 90% points. Its count includes its share of the bonds, so a formally empty shell has one too.", "What a shell has below the lowest energy that is counted, as in the 2s bands of N, O and F, is left out, so its count can be short.", "Energies are from the Fermi level, and states are counted down to −12 eV. A shell may have gaps between its marks, so its centre is a mean and needn't be a level. Weight in a distant band can pull a mark far out, and the centre too.", "In reality the 5f states of Am are much changed by spin–orbit coupling and by correlation, which are left out, so their figures are only a rough guide.", "Densities of states are of both spins, and are converged to about 5%, except beside narrow peaks and in dips. Those at the Fermi level are averaged over about 0.1 eV, so beside a steep edge they take in its tail.", "The rest of the states lies in shells that aren't named, such as most elements' outer s, or in no orbital, as between the atoms. Most metals' empty p shells aren't projected on, so their neighbours' counts and shares take in part of that weight.", "The empty d shell of Sr is projected on for the shares, and not for the counts.", "The d shells of Sr and Am are wide enough to take in part of the neighbours' states, so their weight in the filled states and at the Fermi level can be too high.", "The remaining notes are on the crystal's structure and ground state.", "Nearly all the compounds of Am from which the hull is built are copies of like elements' compounds, so a missing competing phase is likelier than usual.", "A partly filled 5f shell has several states in r²SCAN, and a calculation can end in one that is up to 0.1 eV per atom above the lowest, with another gap and another ranking of the magnetic orders. In our tests against measurement, r²SCAN bound trivalent americium too weakly, by about 0.8 eV for each Am atom, and tetravalent by 0.4. So it can make americium divalent where it really isn't.", "The ground state's moments on americium are the spins alone, without the orbital moments that spin–orbit coupling brings. In trivalent americium, the usual kind, the orbital moment cancels the spin, so americium may really have no moment.", "r²SCAN puts the filled 5f levels of americium too high and the empty ones too low, which can close a gap, and then makes its magnetic order unreliable.", "Without a U, r²SCAN can turn an insulating oxide or halide with moments into a metal.", "The magnetic orders were compared without spin–orbit coupling, which is strong on Ru, and can change which is lowest.", "r²SCAN can give a metal moments that are too large, or that the real one lacks, and can choose the wrong order."], "structure": {"cell": {"a": 5.773, "b": 5.877, "c": 9.958, "beta": 124.69}, "sites": [["Sr", "4e", 0.2613, 0.0397, 0.751], ["Am", "2a", 0, 0, 0], ["Ru", "2d", 0.5, 0, 0.5], ["O", "4e", 0.1848, 0.0197, 0.263], ["O", "4e", 0.2742, 0.6964, 0.0428], ["O", "4e", 0.3424, 0.2251, 0.0421]], "relaxed_in": "r²SCAN", "starting_structure": "a guess, made by putting other elements into another crystal's structure, with its cell estimated from like compounds, by learned potentials and a fit to DFT's volumes"}, "values": {"filled_shells": {"Am 6d": {"electrons_per_atom": 1.5, "centre_eV": -4.45, "lower_mark_eV": -6.3, "upper_mark_eV": -2.4}, "Am 5f": {"electrons_per_atom": 6.1, "centre_eV": -1.48, "lower_mark_eV": -3.8, "upper_mark_eV": -0.5}, "Ru 4d": {"electrons_per_atom": 5.8, "centre_eV": -4.13, "lower_mark_eV": -6.4, "upper_mark_eV": -0.8}, "O 2p": {"electrons_per_atom": 4.9, "centre_eV": -3.88, "lower_mark_eV": -6.0, "upper_mark_eV": -2.1}}, "states_at_the_fermi_level_per_eV_per_atom": 0.093, "mean_states_per_eV_per_atom_in_ranges_from_the_fermi_level": {"−1.5 to 0 eV": 0.57, "−0.3 to 0 eV": 0.28, "0 to 0.3 eV": 0.26, "0 to 1.5 eV": 0.27}, "shares_at_the_fermi_level_percent": {"Ru 4d": 42, "Am 5f": 34, "O 2p": 16, "Am 6d": 4, "Sr 4d": 2, "the rest": 2}, "states_at_the_fermi_level_per_eV_per_atom_of_its_element": {"Sr 4d": 0.008, "Am 6d": 0.036, "Am 5f": 0.32, "Ru 4d": 0.39, "O 2p": 0.025}}, "ground_state": {"method": "r²SCAN", "program": "our DFT code", "energy_above_hull_meV_per_atom": 8, "magnetic_order": "ferrimagnetic"}, "notes_on_the_results": {"notes": ["Within 1.5 eV of the Fermi level the density of states, per eV and atom and averaged over about 0.1 eV, is highest (1.34) at −1.10 eV. It stays above half of that from −1.43 to −0.88 eV. Within 1.5 eV of the Fermi level it is lowest (0.000) at the upper end of that range.", "The remaining notes are on the crystal's structure and ground state.", "Spin–orbit coupling takes the ground state's density of states at the Fermi level from 0.09 to 0.13 per eV per atom."]}, "run_times": {"this_property": ["Our DFT code, r²SCAN single point with density of states, 2 runs (20 atoms, 180 k-points, 1,056-point k-mesh for the density of states, spin-polarised): 2.8 to 4.2 min each on 16 vCPUs (Intel Xeon).", "Of these, the runs added for the analysis of the shells (methods run: r²SCAN) used 67 vCPU-minutes.", "Of these, the runs added for the analysis of the Fermi level (methods run: r²SCAN) used 45 vCPU-minutes.", "A calculation may also rest on runs that weren't added for it."]}}